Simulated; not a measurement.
{"property": "binding energies and charge levels of a defect pair", "host": "β-Ga₂O₃", "formula": "Ga2O3", "space_group": "C2/m", "defect": "Ti on a site of Ga next to Zn on a site of Ga", "symbol": "Ti_Ga–Zn_Ga", "method": "The defects' values and the gaps are calculated by DFT, and not measured. The main ones are the hybrid HSE06's, with PBE0's and r²SCAN's beside them where those were obtained. The program is the DFT code, a plane-wave PAW code, at 420 eV, with one mean-value k-point in each supercell. In every functional the cell is held at r²SCAN's lattice, and the host's sites and the distances between them are r²SCAN's. At each charge r²SCAN relaxed many starts in the small cell (sites, bonds made or broken, spins and random moves), and the best of those in the main cell. HSE06 then relaxed the best few at the charges that might be stable, with further starts where a carrier might settle on one atom. PBE0, whose gap is wider, relaxed HSE06's lowest states again. Charged cells have Kumagai and Oba's correction (Phys. Rev. B 89, 195205), by our own code, with the static permittivity. Band edges are the perfect crystal's in the same functional, a hybrid's from a coarse mesh plus r²SCAN's change to a fine one, and they aren't shifted to the measured gap. As a check of the size, r²SCAN's lowest structures were relaxed again in the large cell. There is no spin–orbit coupling, dispersion term or vibrational energy. Each run's spin is collinear and fixed. Open shells with no net spin were tried only on dangling bonds in a covalent crystal, or where some moments had turned over by themselves. Holes on separate anions were mostly tried only with parallel spins, so their net spin is undecided.", "known_error": "Against 60 measured levels of pairs, most of them in Si and none a deep one in an oxide, this method's HSE06 missed by 0.09 eV on average and by at most 0.42, so close levels or spins may be in the wrong order, and 14 of the 60 came out metastable or at or beyond a band's edge. Against 18 measured binding energies HSE06 missed by 0.21 eV on average and by at most 0.74, nearly always binding too strongly. Other functionals' values weren't checked against measurements. Levels in wide-gap oxides and nitrides are probably less sure, since they move with the share of exact exchange. The large cell moved about 95% of r²SCAN's levels and bindings by 0.09 eV or less, though it tends to move a layered host's further. Searching 61 defects again, with three times the random moves, found a lower state in HSE06 for 5 of them, by 0.2 to 0.5 eV, and at 7 of 183 stable charges.", "definitions": "The two parts are nearest neighbours of their kinds of site, and an interstitial lies beside its partner or on an atom beside it. A binding energy is the separate parts' energy less the pair's, so it's positive where they attract. At a fixed charge the parts share it in the cheapest way that their counted states allow, which may leave a hole (h⁺) or an electron (e⁻) to the crystal. At a given Fermi level each has its own stable charge, and electrons come and go at that level. A neutral defect is the lowest of its neutral state and its charged ones with their carriers given to the crystal, at the band's edge or self-trapped. Each charge has the lowest sites, shape and spin that were found for it, so a level may join states on unlike sites. Levels are thermodynamic. Stable charges, structures and unlabelled values are HSE06's. A level at or just beyond an edge is of a localised state, and may lie inside the real gap, above all where HSE06's is too narrow. Another functional's values are for the same charges, from its own valence band, and may lie outside its own gap. They're left out where no such state was obtained in it, or its lowest isn't counted. A state isn't counted if a carrier has over 30% of its weight spread on the far half of the atoms, so shallow, hydrogen-like levels are missing, and such a donor or acceptor shows as charged across the gap. Nor is one in which the host breaks down at an extreme charge, by joining its anions with more holes than the parts bring or by further atoms leaving their sites, though most that have a milder charge's shape do count, as do most pairs with v_O at +2. Such states weren't searched in full. A state's energy is its cell's less the perfect cell's, with its electrons exchanged at the valence band's top and no reservoir for its atoms. Its nearest atoms are in Å from its middle. An atom's moment is the spin in its share of the cell, which can be a neighbour's dangling bond's. A small v is a vacancy.", "band_gap_eV": {"HSE06": 4.18, "PBE0": 4.9, "r2SCAN": 3.03}, "binding_energies": {"at_fixed_charge": [{"reaction": "Ti_Ga(+1) + Zn_Ga(+1) → Ti_Ga–Zn_Ga(+2)", "binding_eV": {"HSE06": -0.12, "PBE0": -0.12, "r2SCAN": -0.12, "r2SCAN_in_the_large_cell": -0.08}}, {"reaction": "Ti_Ga(+1) + Zn_Ga(0) → Ti_Ga–Zn_Ga(+1)", "binding_eV": {"HSE06": 0.24, "PBE0": 0.24, "r2SCAN": 0.21, "r2SCAN_in_the_large_cell": 0.23}}, {"reaction": "Ti_Ga(+1) + Zn_Ga(-1) → Ti_Ga–Zn_Ga(0)", "binding_eV": {"HSE06": 0.62, "PBE0": 0.62, "r2SCAN": 0.61, "r2SCAN_in_the_large_cell": 0.61}}, {"reaction": "Ti_Ga(0) + Zn_Ga(-1) → Ti_Ga–Zn_Ga(-1)", "binding_eV": {"HSE06": 0.06, "PBE0": 0.06, "r2SCAN": 0.1, "r2SCAN_in_the_large_cell": 0.11}}], "by_fermi_level_in_HSE06": [{"fermi_level": "the host's own trapped hole's", "reaction": "Ti_Ga(+1) + Zn_Ga(+1) → Ti_Ga–Zn_Ga(+2)", "binding_eV": {"HSE06": -0.12}}, {"fermi_level": "mid-gap", "reaction": "Ti_Ga(+1) + Zn_Ga(-1) → Ti_Ga–Zn_Ga(0)", "binding_eV": {"HSE06": 0.62}}, {"fermi_level": "the conduction band's bottom", "reaction": "Ti_Ga(0) + Zn_Ga(-1) → Ti_Ga–Zn_Ga(-1)", "binding_eV": {"HSE06": 0.06}}], "between_neutral_defects_in_HSE06": {"binding_eV": {"HSE06": 3.16}, "with_their_carriers_in_the_crystal": []}}, "stable_charges_in_HSE06": [2, 1, 0, -1], "charge_transition_levels": [{"transition": "(+2/+1)", "above_valence_band_eV": {"HSE06": 0.31, "PBE0": 0.69, "r2SCAN": -0.35, "r2SCAN_in_the_large_cell": -0.32}, "below_conduction_band_in_HSE06_eV": 3.88}, {"transition": "(+1/0)", "above_valence_band_eV": {"HSE06": 0.6, "PBE0": 0.98, "r2SCAN": 0.0, "r2SCAN_in_the_large_cell": 0.03}, "below_conduction_band_in_HSE06_eV": 3.58}, {"transition": "(0/-1)", "above_valence_band_eV": {"HSE06": 4.08, "PBE0": 4.46, "r2SCAN": 3.5, "r2SCAN_in_the_large_cell": 3.49}, "below_conduction_band_in_HSE06_eV": 0.11}], "parts_alone": {"Ti_Ga": {"stable_charges_in_HSE06": [1, 0], "charge_transition_levels": [{"transition": "(+1/0)", "above_valence_band_eV": {"HSE06": 3.52, "PBE0": 3.9, "r2SCAN": 2.99, "r2SCAN_in_the_large_cell": 2.99}, "below_conduction_band_in_HSE06_eV": 0.66}]}, "Zn_Ga": {"stable_charges_in_HSE06": [1, 0, -1], "charge_transition_levels": [{"transition": "(+1/0)", "above_valence_band_eV": {"HSE06": 0.67, "PBE0": 1.05, "r2SCAN": -0.02, "r2SCAN_in_the_large_cell": -0.01}, "below_conduction_band_in_HSE06_eV": 3.51}, {"transition": "(0/-1)", "above_valence_band_eV": {"HSE06": 0.98, "PBE0": 1.36, "r2SCAN": 0.4, "r2SCAN_in_the_large_cell": 0.41}, "below_conduction_band_in_HSE06_eV": 3.21}]}}, "states": [{"method": "HSE06", "charge": 2, "stable_for_fermi_levels_eV": [0.0, 0.31], "net_spin_μB": 2, "structure": "One Ti lies on a 6-fold site of Ga, with 6 O at 1.82 to 2.11 Å. One Zn lies on a 4-fold site of Ga, with 4 O at 1.88 to 1.99 Å. Those two atoms are 3.28 Å apart. Its largest moments, in μB, are 0.69 on O, 0.64 on O, 0.32 on O and 0.26 on O.", "energy_eV": {"HSE06": 1745.686}, "of_which_Kumagai_Oba_correction_eV": 0.597, "nearest_atoms": ["Ti -0.01 -0.75 1.46", "Zn 0.01 0.75 -1.46", "O 0.28 0.71 0.42", "O 1.33 0.74 -2.80", "O 0.26 -2.23 0.32", "O -1.92 -0.77 1.16", "O -1.10 2.33 -1.89", "O -1.10 -0.82 -1.95", "O 1.86 -0.78 2.17", "O -0.19 -2.27 2.91", "O -0.18 0.73 2.94", "O -0.59 2.27 -4.20", "O -0.60 -0.78 -4.21"], "next_state_found": {"method": "HSE06", "higher_by_eV": {"HSE06": 0.09}, "net_spin_μB": 2, "structure": "One Ti lies on a 6-fold site of Ga, with 6 O at 1.84 to 2.11 Å. One Zn lies on a 4-fold site of Ga, with 4 O at 1.86 to 1.97 Å. Those two atoms are 3.33 Å apart. Its largest moments, in μB, are 0.88 on O, 0.65 on O and 0.31 on O."}}, {"method": "HSE06", "charge": 1, "stable_for_fermi_levels_eV": [0.31, 0.6], "net_spin_μB": 1, "structure": "One Ti lies on a 6-fold site of Ga, with 6 O at 1.81 to 2.14 Å. One Zn lies on a 4-fold site of Ga, with 4 O at 1.90 to 1.99 Å. Those two atoms are 3.25 Å apart. Its largest moments, in μB, are 0.73 on O and 0.21 on O.", "energy_eV": {"HSE06": 1745.992}, "of_which_Kumagai_Oba_correction_eV": 0.155, "nearest_atoms": ["Ti 0.02 -0.72 1.46", "Zn -0.02 0.72 -1.46", "O 0.33 0.75 0.45", "O 0.33 -2.22 0.37", "O -1.14 -0.79 -1.68", "O 1.34 0.78 -2.78", "O -1.89 -0.74 1.21", "O -1.08 2.37 -1.84", "O 1.89 -0.74 2.20", "O -0.15 0.77 2.96", "O -0.15 -2.24 2.95", "O -0.54 2.31 -4.21"], "next_state_found": {"method": "HSE06", "higher_by_eV": {"HSE06": 0.1}, "net_spin_μB": 1, "structure": "One Ti lies on a 6-fold site of Ga, with 6 O at 1.81 to 2.15 Å. One Zn lies on a 6-fold site of Ga, with 6 O at 1.96 to 2.17 Å. Those two atoms are 3.00 Å apart. Its largest moments, in μB, are 0.87 on O."}}, {"method": "HSE06", "charge": 0, "stable_for_fermi_levels_eV": [0.6, 4.08], "net_spin_μB": 0, "structure": "One Ti lies on a 6-fold site of Ga, with 6 O at 1.80 to 2.16 Å. One Zn lies on a 6-fold site of Ga, with 6 O at 1.98 to 2.28 Å. Those two atoms are 3.06 Å apart.", "energy_eV": {"HSE06": 1746.594}, "of_which_Kumagai_Oba_correction_eV": 0, "nearest_atoms": ["Ti 0.00 1.53 -0.01", "Zn 0.00 -1.53 0.01", "O 0.36 0.22 -1.20", "O 0.30 3.08 -1.12", "O -1.91 1.57 -0.30", "O -1.96 -1.45 -0.33", "O -0.15 0.21 1.48", "O 0.42 -3.09 -1.17", "O 1.90 1.61 0.68", "O 1.93 -1.43 0.77", "O -0.15 -3.08 1.49", "O -0.16 3.12 1.44"], "next_state_found": {"method": "HSE06", "higher_by_eV": {"HSE06": 0.03}, "net_spin_μB": 0, "structure": "One Ti lies on a 6-fold site of Ga, with 6 O at 1.79 to 2.15 Å. One Zn lies on a 4-fold site of Ga, with 4 O at 1.90 to 2.00 Å. Those two atoms are 3.31 Å apart."}}, {"method": "HSE06", "charge": -1, "stable_for_fermi_levels_eV": [4.08, 4.18], "net_spin_μB": 1, "structure": "One Zn lies on a 4-fold site of Ga, with 4 O at 1.91 to 1.95 Å. One Ti lies on a 6-fold site of Ga, with 6 O at 1.88 to 2.15 Å. Those two atoms are 3.33 Å apart. Its largest moments, in μB, are 0.90 on Ti.", "energy_eV": {"HSE06": 1750.67}, "of_which_Kumagai_Oba_correction_eV": 0.135, "nearest_atoms": ["Zn -1.44 -0.77 -0.31", "Ti 1.44 0.77 0.31", "O -0.41 0.85 0.00", "O -1.91 -0.75 -2.16", "O -0.37 -2.34 0.01", "O -2.82 -0.75 1.08", "O 1.88 -0.82 -0.87", "O 1.88 2.36 -0.87", "O 3.40 0.77 1.02", "O 1.34 -0.82 1.75", "O 1.34 2.37 1.74"], "next_state_found": {"method": "HSE06", "higher_by_eV": {"HSE06": 0.1}, "net_spin_μB": 1, "structure": "One Ti lies on a 6-fold site of Ga, with 6 O at 1.97 to 2.15 Å. One Zn lies on a 4-fold site of Ga, with 4 O at 1.92 to 1.95 Å. Those two atoms are 3.44 Å apart. Its largest moments, in μB, are 0.89 on Ti."}}], "search": {"charges_tried": [-2, -1, 0, 1, 2, 3], "r2SCAN_relaxations_in_the_small_cell": 426, "r2SCAN_relaxations_in_the_main_cell": 31, "HSE06_relaxations": 21}, "host_crystal": {"lattice": "relaxed in r²SCAN", "primitive_cell_Å": ["0.0000 3.0389 0.0000", "-1.3883 0.0000 5.6397", "6.1273 -1.5195 0.0024"], "atoms_Å": ["Ga 0.7000 0.0000 1.6630", "Ga 4.0390 1.5195 3.9792", "Ga 3.9246 0.0000 1.0480", "Ga 0.8144 1.5195 4.5941", "O 1.1667 0.0000 3.4363", "O 3.5723 1.5195 2.2059", "O 2.0360 0.0000 0.3591", "O 2.7030 1.5195 5.2830", "O 5.0319 0.0000 4.2674", "O -0.2929 1.5195 1.3748"], "static_permittivity_in_r2SCAN_xx_yy_zz": [10.2, 10.4, 12.2], "supercells": {"small": {"atoms": 80, "nearest_image_Å": 9.5}, "main": {"atoms": 170, "nearest_image_Å": 12.6, "matrix": [[-2, -2, -1], [-4, 1, 0], [1, -1, -2]], "k_point": [0.23, -0.188, -0.083]}, "large": {"atoms": 340, "nearest_image_Å": 16.3}}}, "notes_on_the_results": {"notes_with_values_in_HSE06_unless_they_name_another_method": ["In HSE06 the host traps a hole by itself, 0.24 eV from the band's edge, so a further one that a defect holds no more than 0.05 eV deeper isn't counted."]}, "run_times": ["search of many r²SCAN relaxations, four at a time, in the small cell, 9 runs (80 atoms): 769 to 2,107 s each on 16 vCPUs (AMD EPYC).", "r²SCAN relaxation, in the main cell, 32 runs: 48 to 355 s each on 8 vCPUs (AMD EPYC, Intel Xeon).", "HSE06 band edges, in the primitive cell (10 atoms): 16 s on 32 vCPUs (AMD EPYC).", "r²SCAN band edges, in the primitive cell, 2 runs (10 atoms): 4 to 44 s each on 32 vCPUs (AMD EPYC).", "HSE06 relaxation, in the main cell, 22 runs: 7 to 22 s each on one H100.", "r²SCAN relaxation, in the large cell: 58 s on 32 vCPUs (AMD EPYC).", "r²SCAN relaxation, in the large cell, 4 runs: 6 to 12 s each on one H100.", "PBE0 relaxation, in the main cell, 5 runs: 6 to 12 s each on one H100.", "PBE0 band edges, in the primitive cell (10 atoms): 13 s on 32 vCPUs (AMD EPYC)."]}